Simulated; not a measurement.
{"title": "A matched pair for the selective deposition of Ru: Ru(EtCp)₂, with aniline as the inhibitor, on Ru(0001) and on InGaZnO₄", "precursor": "Ru(EtCp)₂ [bis(ethylcyclopentadienyl)ruthenium]", "inhibitor": "aniline", "co-reactant": "H₂ [hydrogen]", "series": ["Selective deposition: Ru(EtCp)₂ [bis(ethylcyclopentadienyl)ruthenium], after aniline, on two surfaces. The first is bare Ru(0001), and the second is each member in turn"], "method": "Plane-wave PAW DFT, on periodic slabs. Learned potentials quenched any glass and proposed the poses and paths, and r²SCAN+rVV10 refined the lowest, so it gives the structures, bond lengths and charges. The other functionals' energies are single points on those structures, with hybrids only where the slab has a gap. A lower pose or path may exist, and only a few sorts of first reaction were searched. On a layer those were up to three sorts at what is left of the surface, and one attack on the inhibitor.", "known_errors": "Such calculations failed our test of whether they predict a measured selectivity. A kinetic rule, which we fixed beforehand, turned their energies into a call of growth on one surface, on the other, or with no selectivity. It was right for 22 of 50 published cases (44%), where always saying “no selectivity” is right for 25. Of the 25 selective cases it got 6 and had 3 backwards, and it called 9 of the other 25 selective. Where all the functionals agreed it was right for 19 of 38. On 24 further cases it got 11, as does that same guess. This tests the slabs, the energies and that rule together, and says nothing of any one energy's accuracy. The simpler comparisons of rates that are given here weren't tested themselves, and neither they nor the methods' agreement should be read as a forecast of whether or where a film grows. Each surface is one small, ideal patch, which is taken to stay as it is. A rate is that of the most reactive site that was found, however scarce, so a face with few such sites can seem as reactive as one with many. Steps, grain boundaries, dirt, later reactions, the precursor's decomposition in the gas and the growth of nuclei are left out, so a ratio of first steps' rates isn't a film's selectivity. This method's transition states missed our check against measurements: r²SCAN+rVV10 put 18 of 19, mostly of small molecules on silicon and metals, lower against the gas than experiments do, and was off by 0.38 eV on average (76% of their mean size, or 3.7 decades in a rate at 250 °C), and rev-vdW-DF2 by 0.30 eV (59%). A second check judged r²SCAN+rVV10's mean errors by pass marks that we fixed beforehand. Its measurements are mostly of small molecules, and its desorptions mostly of weakly bound ones, near 200 K. The 55 free-energy barriers to desorption from metals were 22% off, mostly too high, which passes, but is no better than guessing one value for all (rev-vdW-DF2 was 30% off, mostly too low, and misses). Without Au and Ag r²SCAN+rVV10's error is 32%, which would miss. The 31 on bare oxides and graphite were 18% off, which passes (rev-vdW-DF2 was 29% off, and misses). The 20 prefactors of desorption were 1.5 decades off, mostly too high, which only just passes, but is no better than guessing one value for all. The 16 free-energy barriers to a first reaction on metals were 26% off, mostly too low, which misses (rev-vdW-DF2 was 26% off, mostly too low, and misses). The 14 free-energy barriers to a layer's decomposition on metals were 51% off, mostly too high, which misses, and is no better than guessing one value for all (rev-vdW-DF2 was 50% off, and misses). The worst was four times too high, in a perfect layer that left its fragments no free site, and 3 more layers gave no value. The 10 chances that a precursor reacts at a collision were 4.2 decades off, too high in 8, which misses, and is no better than guessing one value for all (rev-vdW-DF2 was 4.0 decades off, too high in 8, and misses). About half of those references are our estimates from the dose that saturates a face, whereas the calculation is for its best site. The 12 chances that H₂ or CH₄ reacts at a collision with a metal were 1.6 decades off, too high in 12, which passes (rev-vdW-DF2 was 1.0 decades off, too high in 10, and passes). The 43 full layers' densities were 27% off, which misses. On metals the outcome was right for 42 of 43 molecules that react on heating, and 18 of 27 that leave whole, which misses. Another 5 of its slowest cases hadn't ended. No rate was checked for a precursor of Mo, Ru or Hf, on a native oxide, or for any precursor on a layer. The InGaZnO₄ slab isn't in its lowest form. The values here count from the slab as it was prepared, unless they say otherwise.", "definitions": "Energies are electronic ones, in eV, with no zero-point term. A binding energy, a top and a reaction energy count from the surface and the molecule apart, and are negative where they lie lower. A reaction's top is its highest saddle, or what stands in for one, and its products may lie higher still. Its barrier is that top above the whole molecule's bound state, as it's given. No barrier was searched between that state and the gas or a path's start, so the desorption barrier is taken as the binding's size. A reaction's values are those of the site where its path was followed, and its product may lie lower at another. A table of the fastest reaction's rates takes each method's own fastest at each temperature. But on a layer each reaction's way in from the gas was followed too, and gives the top where it's the harder step. A layer's loss counts from the intact layer, with any co-reactant apart. It's that of one of the better-held molecules, so a weaker one may go sooner, and the last ones later. A method that has no value for it is given r²SCAN+rVV10's in the fates. Those and the uptakes are a freshly dosed layer's, before any co-reactant. A star marks what is bound to the surface, and ·H a molecule or ligand that has taken up a hydrogen.", "rates": {"about": "Rates are by transition-state theory, from each named method's energies on r²SCAN+rVV10's structures, with a value for each temperature. The spread is the range of the methods' logarithms. rev-vdW-DF2 and optB88-vdW are close kin, so their agreement shows little. Gases are ideal, with their translation, rigid rotation, symmetry number and spin. Calculated vibrations are r²SCAN+rVV10's harmonic ones, of the whole molecule and of the surface's light atoms that it engages. A small imaginary one counts as real, and any under 50 cm⁻¹ is raised to that. Estimated vibrations come from a rule of ours, which turns a gas's rigid motions into soft vibrations and is fitted to calculated ones, so their prefactors are only typical ones. On 919 calculated states, most of them outside that fit, it misses the free energy's thermal part by 12% on average (about 13-fold in a rate at 280 °C), and by far more with bulky ligands, so it's shifted to match a like calculated state where there is one. For a bulky precursor that is bonded or reacting on an insulator's layer, that shift instead comes from fits of ours to how tightly its structure is held, made on about 4,000 calculated states. With each face left out in turn, they miss those states' thermal part by 5% on average (about threefold in a rate at 250 °C). They're less sure in the most crowded states, and at a top that is no saddle. On a conductor's layer the same fits are used, and are less sure, since they were made on insulators. They're corrected there by half of their mean miss on the clean face, for that precursor or else for others. Every site is taken to cover 0.2 nm², to match the calculated one, to ignore its neighbours and to trap each molecule that strikes it while it's empty. Desorption follows from that by detailed balance. “At once” marks a constant over kT/h, about 10¹³ s⁻¹, where this theory fails and no spread is given. A reaction's rate is how fast an unreacted site is converted for good, if that were its only reaction. A product can fall back until its by-product leaves, or until a further step uses it up, which is assumed to take a second. Only the time that a site spends unreacted is counted, so a rate can exceed that step's. A layer's group that leaves as a molecule counts as lost only once it's in the gas. An H atom that splits off an arriving molecule on a metal is assumed not to return. The rate includes the wait for a molecule, so it can't exceed the collisions, and methods that all reach that limit may still differ on the barrier. Tunnelling, other conformers and a weakly bound molecule's free gliding are left out, so the spread isn't the whole error. These are single steps on an ideal face, and not rates of growth.", "celsius": [150, 250, 350], "pressures_Pa": {"precursor": 10, "inhibitor": 100, "co-reactant": 100}}, "surfaces": {"Ru(0001)": {"is": "bare Ru(0001)", "work_function_eV": {"r²SCAN+rVV10": 5.15}}, "InGaZnO₄": {"is": "amorphous InGaZnO₄ with 6.9 OH per nm²", "note": "This is one patch of 1.2 nm² of one glass, whose sites differ from each other and from other patches'.", "slab's_band_edges_from_the_vacuum_eV": {"r²SCAN+rVV10": {"highest_filled": -5.87, "lowest_empty": -3.96}, "HSE06-D3(BJ)": {"highest_filled": -6.7, "lowest_empty": -3.64}}}}, "precursor_on_the_clean_surfaces": {"Ru(0001)": {"cell": "1.01 nm², 64 atoms before the gas, 3×3 k-points and 510 eV", "doubts": ["Some of these results are doubtful; see the notes after them."], "whole_molecule": {"shortest_distances_Å": {"its Ru to the face's Ru": 2.56, "its C to the face's Ru": 2.14}, "its_most_stretched_bond": "Ru–C, by 114%", "bader_charge_of_the_bound_molecule_e": -0.38, "binding_energy_eV": {"r²SCAN+rVV10": -3.15, "rev-vdW-DF2": -2.7, "optB88-vdW": -2.62, "spread": "0.53 eV (17%)"}, "vibrations": "calculated", "desorption": {"log10_prefactor_per_second_at_250_C": 18.1, "log10_rate_constant_per_second": {"r²SCAN+rVV10": [-20.3, -13.0, -8.0], "rev-vdW-DF2": [-15.0, -8.6, -4.3], "optB88-vdW": [-14.0, -7.9, -3.7], "spread": [6.3, 5.1, 4.3]}}}, "fastest_reaction_by_r²SCAN+rVV10_at_250_C": {"equation": "Ru(EtCp)₂ → C₁₄H₁₇Ru* + H*, by C–H scission", "doubts": ["Its top is the highest structure on the lowest way through all that DFT's search calculated, and may be no true saddle.", "Some of these results are doubtful; see the notes after them."], "sort": "scission of one of its C–H bonds", "lengths_at_its_top_Å": {"C–H, parting": 1.44}, "bader_charge_of_the_gas's_atoms_at_its_end_e": -0.59, "reaction_energy_eV": {"r²SCAN+rVV10": -3.94, "rev-vdW-DF2": -3.44, "optB88-vdW": -3.31, "spread": "0.63 eV (16%)"}, "vibrations": "calculated", "log10_prefactor_per_second_at_250_C": 13.0, "notes_on_the_results": {"doubts": ["An approximate top stands in for its transition state, so its rate is rough.", "On its path the molecule comes near its periodic image, so the values include that contact."]}}, "other_reactions": [{"equation": "Ru(EtCp)₂ → Ru(EtCp)* + EtCp*", "no_result": "DFT followed it, but its top, its product or its rate was unsound, so its values are left out. As calculated it wasn't clearly faster than those that are given, though it might be."}], "notes_on_the_results": {"doubts": ["The bound molecule comes within 2.3 Å of its periodic image, so its energy includes that contact.", "The bound molecule has a bond far longer than in the gas (Ru–C, by 114%), so it's only loosely called whole. Its binding, and the barriers that count from it, are those of a molecule that has already opened or partly come apart."]}}}, "inhibitor_on_the_clean_surfaces": {"Ru(0001)": {"cell": "1.01 nm², 64 atoms before the gas, 3×3 k-points and 510 eV", "whole_molecule": {"shortest_distances_Å": {"its C to the face's Ru": 2.15, "its N to the face's Ru": 2.21}, "its_most_stretched_bond": "C–C, by 4%", "bader_charge_of_the_bound_molecule_e": -0.29, "binding_energy_eV": {"r²SCAN+rVV10": -3.48, "rev-vdW-DF2": -3.03, "optB88-vdW": -2.75, "spread": "0.73 eV (21%)"}, "vibrations": "calculated", "desorption": {"log10_prefactor_per_second_at_250_C": 19.0, "log10_rate_constant_per_second": {"r²SCAN+rVV10": [-22.2, -14.3, -8.9], "rev-vdW-DF2": [-16.8, -10.0, -5.3], "optB88-vdW": [-13.5, -7.2, -3.0], "spread": [8.7, 7.1, 5.9]}}}, "fastest_reaction_by_r²SCAN+rVV10_at_250_C": {"equation": "aniline → NHPh* + H*, by N–H scission", "doubts": ["Some of these results are doubtful; see the notes after them."], "sort": "scission of its N–H bond", "lengths_at_its_top_Å": {"N–H, parting": 1.45}, "bader_charge_of_the_gas's_atoms_at_its_end_e": -1.01, "reaction_energy_eV": {"r²SCAN+rVV10": -3.47, "rev-vdW-DF2": -3.03, "optB88-vdW": -2.73, "spread": "0.74 eV (21%)"}, "vibrations": "calculated and estimated", "log10_prefactor_per_second_at_250_C": 13.3, "notes_on_the_results": {"doubts": ["By r²SCAN+rVV10 at 250 °C its H could return within a second, so its rate holds only if that H is carried off.", "Its reaction energy is that of a lower form of the product, to which no way was calculated."]}}, "other_reactions": [{"equation": "aniline → C₆H₆N* + H*, by C–H scission", "r²SCAN+rVV10": {"reaction_energy_eV": -3.14}}]}, "InGaZnO₄": {"cell": "1.16 nm², 105 atoms before the gas, 1×1 k-points and 540 eV", "whole_molecule": {"shortest_distances_Å": {"its N to the face's Ga": 2.26, "its H to the face's O": 1.95}, "bader_charge_of_the_bound_molecule_e": 0.09, "binding_energy_eV": {"r²SCAN+rVV10": -1.28, "rev-vdW-DF2": -0.99, "optB88-vdW": -1.17, "HSE06-D3(BJ)": -1.2, "ωB97M-V": -1.28, "spread": "0.29 eV (23%)"}, "vibrations": "calculated", "desorption": {"log10_prefactor_per_second_at_250_C": 18.4, "log10_rate_constant_per_second": {"r²SCAN+rVV10": [4.7, 7.4, 9.1], "rev-vdW-DF2": [8.2, 10.2, 11.5], "optB88-vdW": [6.1, 8.5, 10.0], "HSE06-D3(BJ)": [5.6, 8.1, 9.7], "ωB97M-V": [4.7, 7.3, 9.1], "spread": [3.5, 2.9, 2.4]}}}, "fastest_reaction_by_r²SCAN+rVV10_at_250_C": {"equation": "OH* + aniline → NHPh* + H₂O", "doubts": ["Some of these results are doubtful; see the notes after them."], "sort": "condensation of its N–H with the face's O–H group", "lengths_at_its_top_Å": {"N–H, parting": 1.01, "H–O, forming": 2.07, "Ga–N, forming": 2.8}, "reaction_energy_with_the_by_product_in_the_gas_eV": {"r²SCAN+rVV10": 0.25, "rev-vdW-DF2": 0.36, "optB88-vdW": 0.27, "HSE06-D3(BJ)": 0.12, "spread": "0.24 eV (96%)"}, "desorption_barrier_of_the_by_product_eV": {"r²SCAN+rVV10": 1.1, "rev-vdW-DF2": 0.91, "optB88-vdW": 0.97, "HSE06-D3(BJ)": 0.93, "spread": "0.19 eV (17%)"}, "vibrations": "calculated", "log10_prefactor_per_second_at_250_C": 13.3, "notes_on_the_results": {"doubts": ["Its rate has the by-product leave before the product takes its settled form. If the two go together, the reaction may last more readily than its rate says, by up to 2.1 decades in r²SCAN+rVV10 at 250 °C."]}}, "other_reactions": [{"equation": "aniline → NHPh* + H*, by N–H scission", "r²SCAN+rVV10": {"reaction_energy_eV": -1.29}, "notes_on_the_results": {"doubts": ["At 250 °C its product mostly falls back."]}}]}}, "inhibitor_layers": {"Ru(0001)": {"form": "a layer of C₆H₆N from aniline, held by N–Ru and C–Ru bonds (aniline → C₆H₆N* + ½ H₂)", "molecules_in_the_cell": 3, "molecules_per_nm2": 1.9, "height_Å": 2.6, "bonds_to_the_face": {"N–Ru": {"for_each_molecule": 1.0, "mean_Å": 2.14}, "C–Ru": {"for_each_molecule": 4.7, "mean_Å": 2.28}}, "share_of_the_face_hidden_from_above": 0.74, "widest_opening_from_above_Å": 3.6, "widest_opening_with_one_missing_Å": 6.8, "energy_of_adding_the_first_eV": {"r²SCAN+rVV10": -2.85, "rev-vdW-DF2": -2.47, "optB88-vdW": -2.26, "spread": "0.59 eV (21%)"}, "loss_by_H₂": {"equation": "C₆H₆N* + H₂ → aniline + H*", "doubts": ["Some of these results are doubtful; see the notes after them."], "note": "In r²SCAN+rVV10 its top is crossed far faster than this, and the rate is set by the escape of what leaves.", "reaction_energy_with_the_by_product_adsorbed_eV": {"rev-vdW-DF2": -0.86, "optB88-vdW": -0.77}, "reaction_energy_with_the_by_product_in_the_gas_eV": {"r²SCAN+rVV10": 1.84, "rev-vdW-DF2": 1.58, "optB88-vdW": 1.45, "spread": "0.39 eV (21%)"}, "vibrations": "calculated", "log10_rate_per_molecule_per_second": {"r²SCAN+rVV10": [-14.5, -9.3, -6.3], "rev-vdW-DF2": [-10.7, -6.8, -4.2], "optB88-vdW": [-9.2, -5.6, -3.2], "spread": [5.3, 3.7, 3.1]}, "notes_on_the_results": {"doubts": ["The layer is crowded, in that its weakest molecule gains 0.5 eV less than a lone one in r²SCAN+rVV10. Any one molecule's loss can relieve that, so a fast loss may only thin the layer."]}}}, "InGaZnO₄": {"form": "a layer of C₆H₆N from aniline, held by N–Ga bonds, in place of some of the face's OH (aniline + OH* → C₆H₆N* + H₂O)", "doubts": ["Some of these results are doubtful; see the notes after them."], "molecules_in_the_cell": 5, "molecules_per_nm2": 4.3, "height_Å": 4.6, "bonds_to_the_face": {"N–Ga": {"for_each_molecule": 0.6, "mean_Å": 1.88}, "N–Zn": {"for_each_molecule": 0.4, "mean_Å": 1.96}, "N–In": {"for_each_molecule": 0.4, "mean_Å": 2.22}}, "hydrogen_bonds": {"the face's O–H to its N": {"for_each_molecule": 0.2, "mean_Å": 2.11}}, "share_of_the_face_hidden_from_above": 0.92, "widest_opening_from_above_Å": 2.0, "widest_opening_with_one_missing_Å": 2.6, "face's_protons_left_in_the_cell": {"O–H": 3}, "energy_of_adding_the_first_eV": {"r²SCAN+rVV10": -0.31, "rev-vdW-DF2": -0.26, "optB88-vdW": -0.41, "HSE06-D3(BJ)": -0.46, "spread": "0.20 eV (65%)"}, "loss_by_heat": {"equation": "C₆H₆N* + H* → aniline", "doubts": ["Some of these results are doubtful; see the notes after them."], "reaction_energy_with_the_by_product_in_the_gas_eV": {"r²SCAN+rVV10": 1.36, "rev-vdW-DF2": 1.39, "optB88-vdW": 1.62, "HSE06-D3(BJ)": 1.48, "spread": "0.26 eV (19%)"}, "vibrations": "calculated", "log10_rate_per_molecule_per_second": {"r²SCAN+rVV10": [-3.4, -0.2, 2.0], "rev-vdW-DF2": [-2.7, 0.4, 2.5], "optB88-vdW": [-3.5, -0.3, 1.9], "HSE06-D3(BJ)": [-4.5, -1.1, 1.3], "spread": [1.8, 1.5, 1.2]}, "notes_on_the_results": {"doubts": ["The layer is crowded, in that its weakest molecule gains 0.5 eV less than a lone one in r²SCAN+rVV10. Any one molecule's loss can relieve that, so a fast loss may only thin the layer."]}}, "notes_on_the_results": {"doubts": ["Its first molecule's energy is -0.31 eV in r²SCAN+rVV10, where the separate calculation of its reactions on the clean face gave +0.25, at another site or in another pose or cell."]}}}, "precursor_on_a_full_layer": {"Ru(0001)": {"cell": "1.57 nm², with 139 atoms in the slab and its layer, 2×2 k-points and a cutoff of 510 eV", "not_searched": ["No further reaction was searched, since in the learned potential the precursor reacts freely with the face itself."], "whole_molecule": {"shortest_distances_Å": {"its H to the face's Ru": 2.76}, "height_of_its_Ru_above_the_undisturbed_layer's_highest_heavy_atom_Å": 3.2, "bader_charge_of_the_bound_molecule_e": -0.05, "binding_energy_eV": {"r²SCAN+rVV10": -1.04, "rev-vdW-DF2": -0.87, "optB88-vdW": -1.16, "spread": "0.29 eV (28%)"}, "vibrations": "estimated", "desorption": {"log10_prefactor_per_second_at_250_C": 18.2, "log10_rate_constant_per_second": {"r²SCAN+rVV10": [7.2, 9.3, 10.8], "rev-vdW-DF2": [9.2, 11.0, 12.1], "optB88-vdW": [5.8, 8.2, 9.8], "spread": [3.4, 2.8, 2.3]}}}, "fastest_reaction_by_r²SCAN+rVV10_at_250_C": {"equation": "Ru(EtCp)₂ → C₁₄H₁₇Ru* + H*, by C–H scission", "doubts": ["Some of these results are doubtful; see the notes after them."], "sort": "scission of one of its C–H bonds", "lengths_at_its_top_Å": {"C–H, parting": 1.45}, "reaction_energy_eV": {"r²SCAN+rVV10": -1.58, "rev-vdW-DF2": -1.19, "optB88-vdW": -1.29, "spread": "0.39 eV (25%)"}, "vibrations": "estimated", "log10_prefactor_per_second_at_250_C": 12.8, "notes_on_the_results": {"doubts": ["By r²SCAN+rVV10 at 250 °C its H could return within a second, so its rate holds only if that H is carried off."]}}}, "InGaZnO₄": {"note": "These take the layer as given, though r²SCAN+rVV10 doesn't show it to stay at 350 °C.", "cell": "1.16 nm², with 160 atoms in the slab and its layer, 1×1 k-points and a cutoff of 540 eV", "not_searched": ["The clean face's reaction Ru(EtCp)₂ → Ru(EtCp)* + EtCp* wasn't searched here."], "whole_molecule": {"shortest_distances_Å": {"its H to an inhibitor's H": 2.08}, "height_of_its_Ru_above_the_undisturbed_layer's_highest_heavy_atom_Å": 1.7, "bader_charge_of_the_bound_molecule_e": -0.01, "binding_energy_eV": {"r²SCAN+rVV10": -0.77, "rev-vdW-DF2": -0.67, "optB88-vdW": -1.02, "HSE06-D3(BJ)": -0.82, "spread": "0.35 eV (45%)"}, "vibrations": "estimated", "desorption": {"log10_prefactor_per_second_at_250_C": 18.2, "log10_rate_constant_per_second": {"r²SCAN+rVV10": [10.4, 12.0, 12.9], "rev-vdW-DF2": [11.6, 12.9, "at once"], "optB88-vdW": [7.4, 9.5, 10.9], "HSE06-D3(BJ)": [9.8, 11.5, 12.5], "spread": [4.2, 3.4, null]}}}, "fastest_reaction_by_r²SCAN+rVV10_at_250_C": {"equation": "O–H* + Ru(EtCp)₂ → O–Ru(EtCp)* + EtCpH", "doubts": ["Its way in between the inhibitors wasn't followed all the way from the gas, and may have a higher point."], "sort": "exchange of its EtCp with the face's O–H", "lengths_at_its_top_Å": {"O–H, parting": 2.03, "H–C, forming": 1.1, "Ru–O, forming": 2.85}, "reaction_energy_with_the_by_product_in_the_gas_eV": {"r²SCAN+rVV10": 2.75, "rev-vdW-DF2": 2.78, "optB88-vdW": 2.43, "HSE06-D3(BJ)": 2.9, "spread": "0.47 eV (17%)"}, "desorption_barrier_of_the_by_product_eV": "The products lie under 0.1 eV higher apart than where the path ended, which may be a strained state.", "vibrations": "estimated", "log10_prefactor_per_second_at_250_C": 11.3}}}, "precursor_on_a_layer_with_one_molecule_missing": {"Ru(0001)": {"cell": "1.57 nm², with 126 atoms in the slab and its layer, 2×2 k-points and a cutoff of 510 eV", "not_searched": ["No further reaction was searched, since in the learned potential the precursor reacts freely with the face itself."], "whole_molecule": {"shortest_distances_Å": {"its C to the face's Ru": 2.17, "its Ru to the face's Ru": 2.52}, "height_of_its_Ru_above_the_undisturbed_layer's_highest_heavy_atom_Å": 0.0, "bader_charge_of_the_bound_molecule_e": -0.59, "binding_energy_eV": {"r²SCAN+rVV10": -1.99, "rev-vdW-DF2": -1.62, "optB88-vdW": -1.64, "spread": "0.37 eV (19%)"}, "vibrations": "estimated", "desorption": {"log10_prefactor_per_second_at_250_C": 19.0, "log10_rate_constant_per_second": {"r²SCAN+rVV10": [-4.4, 0.1, 3.1], "rev-vdW-DF2": [0.0, 3.7, 6.1], "optB88-vdW": [-0.2, 3.5, 6.0], "spread": [4.4, 3.6, 3.0]}}}, "fastest_reaction_by_r²SCAN+rVV10_at_250_C": {"equation": "Ru(EtCp)₂ → C₁₄H₁₇Ru* + H*, by C–H scission", "sort": "scission of one of its C–H bonds", "lengths_at_its_top_Å": {"C–H, parting": 1.45}, "reaction_energy_eV": {"r²SCAN+rVV10": -2.4, "rev-vdW-DF2": -1.94, "optB88-vdW": -1.83, "spread": "0.57 eV (24%)"}, "vibrations": "estimated", "log10_prefactor_per_second_at_250_C": 12.6}}, "InGaZnO₄": {"note": "These take the layer as given, though r²SCAN+rVV10 doesn't show it to stay at 350 °C.", "cell": "1.16 nm², with 149 atoms in the slab and its layer, 1×1 k-points and a cutoff of 540 eV", "doubts": ["Some of these results are doubtful; see the notes after them."], "not_searched": ["The clean face's reaction Ru(EtCp)₂ → Ru(EtCp)* + EtCp* wasn't searched here."], "whole_molecule": {"shortest_distances_Å": {"its H to an inhibitor's H": 2.02}, "height_of_its_Ru_above_the_undisturbed_layer's_highest_heavy_atom_Å": 1.3, "bader_charge_of_the_bound_molecule_e": 0.0, "binding_energy_eV": {"r²SCAN+rVV10": -0.87, "rev-vdW-DF2": -0.84, "optB88-vdW": -1.22, "HSE06-D3(BJ)": -0.95, "spread": "0.38 eV (44%)"}, "vibrations": "estimated", "desorption": {"log10_prefactor_per_second_at_250_C": 18.2, "log10_rate_constant_per_second": {"r²SCAN+rVV10": [9.2, 11.0, 12.1], "rev-vdW-DF2": [9.5, 11.2, 12.3], "optB88-vdW": [5.1, 7.6, 9.3], "HSE06-D3(BJ)": [8.2, 10.2, 11.4], "spread": [4.4, 3.6, 3.0]}}}, "other_reactions": [{"equation": "[C₆H₅N]H* + Ru(EtCp)₂ → [C₆H₅N]Ru(EtCp)* + EtCpH, where the inhibitor's group is in square brackets", "doubts": ["Its way in between the inhibitors wasn't followed all the way from the gas, and may have a higher point."], "r²SCAN+rVV10": {"reaction_energy_with_the_by_product_in_the_gas_eV": 2.62}}], "notes_on_the_results": {"doubts": ["The bound precursor comes within 2.6 Å of its periodic image, so its energy includes that contact."]}}}, "comparison": {"about": "These are calculated steps on ideal slabs, and no forecast of whether or where a film grows, even where the methods agree. A rule that we built on such steps called 22 of 50 published cases of selective deposition rightly (44%), where always saying “no selectivity” gets 25. What follows comes from the same states as the rates above. The precursor's uptake is how often an empty site gains it for at least a second. Where the bound molecule stays that long, every collision is assumed to count, less any that a calculated saddle before that state turns back. Otherwise it's the collisions times the chance of its likeliest reaction that leaves its central atom there. It has a range where a product can fall back or carry that atom off, or where the whole molecule, if it ignored its neighbours, would fill most sites but leaves within a second, as the further step that uses that state up takes a second or no time. Where r²SCAN+rVV10 has a by-product leave within that second, its calculated exit is the further step, and gives no range. By our own criterion the inhibitor stays where a lone molecule takes the layer's form within 100 s at 100 Pa, and then can't return to the gas within a second. A form that loses an H to a metal, or an acidic one to a bare metallic nitride's N or a metal's adsorbed O (whose hop to the metal is assumed), stays instead unless it's over 0.2 eV uphill in free energy, with that H adsorbed or gone as H₂ at 0.1 Pa, and always where we lack the H's energy. The layer is then taken to be complete, unless heat removes one of its molecules, or takes one over the top of a scission on a metal (other than a β hydrogen's), within a second, which may only thin it, and the precursor then has no rate. Nor has it where a form that wouldn't last crosses such a top, or loses one of two fragments other than H, sooner than it returns to the gas. Otherwise, where no form stays the surface is taken to be clean, though a few molecules may still break there, and where only another form does, whose layer wasn't calculated, the precursor has no rate. A layer is full by our own cut-off on what a further molecule gains, and a missing molecule's site is as it was before the inhibitor came. Further bonds, cross-links and reactions of a molecule's leftover ligands are left out, and only a few sorts of loss were searched. A form that has given off a by-product is assumed not to return, though on a hydroxylated oxide it might, by taking a neighbouring OH's proton.", "the_inhibitor's_fate": {"Ru(0001)": {"note": "These leave out its decomposition, which has no calculated rate.", "r²SCAN+rVV10": ["stays unless it decomposes", "stays unless it decomposes", "stays unless it decomposes"], "rev-vdW-DF2": ["stays unless it decomposes", "stays unless it decomposes", "stays unless it decomposes"], "optB88-vdW": ["stays unless it decomposes", "stays unless it decomposes", "stays unless it decomposes"]}, "InGaZnO₄": {"r²SCAN+rVV10": ["stays", "stays", "thins or decomposes"], "rev-vdW-DF2": ["stays", "thins or decomposes", "thins or decomposes"], "optB88-vdW": ["stays", "stays", "thins or decomposes"], "HSE06-D3(BJ)": ["stays", "stays", "thins or decomposes"]}}, "log10_of_the_precursor's_uptake_on_Ru(0001)_over_that_on_InGaZnO₄": {"without the inhibitor": {"r²SCAN+rVV10": ["0.0 to 18.8", 15.3, 12.8], "rev-vdW-DF2": [20.3, 16.4, 13.7], "optB88-vdW": ["0.0 to 15.8", 13.1, 10.9], "spread": [20.3, 3.3, 2.8]}}, "at_250_C": {"the inhibitor": "By r²SCAN+rVV10, on Ru(0001) the inhibitor stays unless it decomposes, and on InGaZnO₄ it stays. On Ru(0001) one more molecule would still lower the free energy, by about 0.2 eV, so a real layer may be denser, and may block better. On Ru(0001) no rate is given for the layer's loss by heat. On InGaZnO₄ heat removes a better-held molecule of the layer in about 10^0 s (C₆H₆N* + H* → aniline, +1.4 eV), which may only thin it, as it's crowded. What that leaves can differ from the calculated gap. On InGaZnO₄ no rate is given for the layer's loss by H₂. By rev-vdW-DF2, on InGaZnO₄ it thins or decomposes. The film's own surface is like Ru(0001), so in this model further doses of the inhibitor would fare on the film as they do there.", "without the inhibitor": "By r²SCAN+rVV10, on Ru(0001) the precursor binds by 3.2 eV and stays, and is assumed to be taken up at every collision, which is an upper limit, as any barrier on its way in is left out. On Ru(0001) its bound state already has a bond far longer than in the gas, and so is partly reacted. On InGaZnO₄ the precursor is taken up by reacting (O–H* + Ru(EtCp)₂ → O–Ru(EtCp)* + EtCpH), at under 10^-10 s⁻¹. On InGaZnO₄ that reaction may have an easier way than the one that is given, so the rate may be too low. Its calculated uptake is at least tenfold faster on Ru(0001) by all 3 methods."}}, "run_times": {"about": "Measured hours of all the calculations that this pair draws on, most of which other records share. A card is a GPU.", "programs": ["dft", "dft", "PET-MAD-S 1.6.0", "dft-python", "simple-dftd3 1.7"], "r²SCAN+rVV10": {"core_hours": 1850.35, "card_hours": 0.26}, "rev-vdW-DF2": {"core_hours": 186.07}, "optB88-vdW": {"core_hours": 167.88}, "HSE06-D3(BJ)": {"core_hours": 155.97}, "ωB97M-V": {"core_hours": 98.0, "card_hours": 0.01}, "searches, and other runs": {"core_hours": 572.08, "card_hours": 0.37}}}